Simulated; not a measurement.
{"formula": "C18H15Br2Sb", "space_group": "Fdd2", "property": "relaxed structure and formation energy", "method": {"name": "r²SCAN+rVV10", "program": "dft", "known_error": "On molecular and organic crystals with hydrogen in our tests, none with a Hubbard U, it put 14 formation energies 0.1 eV per atom below their measured enthalpies, and made volumes 5% too small, on average. Its competing phases and elements may have used any of our builds. Put on one zero, their energies agreed within 0.13 meV per atom in nine of ten, but about one magnetic run in fifty ended in another state."}, "notes": ["The values with spin–orbit coupling rest on a further run, with no atom moved. All the others leave it out.", "The hull is built from a list of measured and predicted phases of these elements, in the same method. Most of those were relaxed by a learned potential and then loosely by DFT, which in a few left the potential's cell as it was.", "The formation energy leaves out zero-point energy, which matters with so much hydrogen.", "The cohesive energy is relative to free atoms, and not to free molecules.", "An organic compound can lie far above the hull and still keep, since its bonds change only over high barriers.", "The groups are judged by their atoms' distances, and leave out bonds to metals.", "A label such as C1 counts that element's sites, in the structure's order.", "Our list of phases has no other structure of this formula, so none was compared.", "In a crystal of molecules, the gap in r²SCAN+rVV10 was typically 35 to 45% narrower than by G₀W₀ in our tests."], "values": {"formation_energy_eV_per_atom": 0.013, "energy_above_hull_meV_per_atom": 197, "cohesive_energy_eV_per_atom": 4.97, "band_gap_eV": 3.84, "gap_is_direct": true, "least_direct_gap_eV": 3.84, "density_g_per_cm3": 2.03, "volume_Å3_per_atom": 11.67, "magnetic_order": "none", "formation_energy_with_spin_orbit_eV_per_atom": 0.014, "band_gap_with_spin_orbit_eV": 3.82, "least_direct_gap_with_spin_orbit_eV": 3.82, "covalent_groups_of_non_metals_per_formula_unit": {"C6H5": 3}, "dimensions_of_bonding": 0, "is_polar": true, "nearest_neighbours_Å": {"C–H": 1.08, "C–C": 1.39, "C–Sb": 2.11, "Sb–Br": 2.66}, "neighbours": {"C1 and C6": "2 C at 1.39 Å (121° apart) and 1 Sb at 2.11 to 2.12 Å", "C2, C3, C4, C5, C7, C8, C9 and C10": "1 H at 1.08 to 1.09 Å and 2 C at 1.39 Å (C–C–C 119 to 121°)", "Sb": "3 C (1 at 2.11 and 2 at 2.12 Å) and 2 Br at 2.66 Å [SbC₃Br₂ trigonal bipyramid]", "H1, H2, H3, H4, H5, H6, H7 and H8": "1 C at 1.08 to 1.09 Å", "Br": "1 Sb at 2.66 Å"}, "lowest_mixture_of_other_formulas": [{"formula": "CH4", "space_group": "I-43m", "share_of_atoms": 0.521, "formation_energy_eV_per_atom": -0.258, "structure_is_from": "the Materials Project"}, {"formula": "C", "share_of_atoms": 0.396}, {"formula": "SbBr3", "space_group": "Pnma", "share_of_atoms": 0.074, "formation_energy_eV_per_atom": -0.663, "structure_is_from": "the Materials Project"}, {"formula": "Sb", "share_of_atoms": 0.009}], "energy_above_that_mixture_meV_per_atom": 197}, "structure": {"cell": {"a": 9.699, "b": 24.256, "c": 14.284}, "sites": [["C", "8a", 0, 0, 0], ["C", "8a", 0, 0, 0.1931], ["C", "16b", 0.0023, 0.0497, 0.1449], ["C", "16b", 0.0003, 0.05, 0.0476], ["C", "16b", 0.0495, 0.1208, 0.796], ["C", "16b", 0.0728, 0.0663, 0.7696], ["C", "16b", 0.0813, 0.346, 0.8731], ["C", "16b", 0.1044, 0.4005, 0.8989], ["C", "16b", 0.0881, 0.1629, 0.7356], ["C", "16b", 0.1159, 0.3035, 0.9342], ["Sb", "8a", 0, 0, 0.8521], ["H", "8a", 0, 0, 0.2687], ["H", "16b", -0.001, 0.0892, 0.0109], ["H", "16b", 0.0002, 0.3692, 0.3618], ["H", "16b", 0.0039, 0.0886, 0.1822], ["H", "16b", 0.0373, 0.3361, 0.8054], ["H", "16b", 0.0793, 0.4336, 0.8511], ["H", "16b", 0.0707, 0.2055, 0.755], ["H", "16b", 0.0957, 0.261, 0.9148], ["Br", "16b", 0.0027, 0.2023, 0.107]], "relaxed_in": "r²SCAN+rVV10", "before_relaxation": {"source": "a measured one from the Crystallography Open Database", "space_group": "Fdd2", "cell": {"a": 10.282, "b": 24.179, "c": 14.234}, "sites": [["C", "8a", 0, 0, 0], ["C", "8a", 0, 0, 0.193], ["C", "16b", 0.002, 0.0467, 0.145], ["C", "16b", 0.006, 0.0481, 0.048], ["C", "16b", 0.049, 0.12, 0.805], ["C", "16b", 0.074, 0.0681, 0.7745], ["C", "16b", 0.075, 0.355, 0.889], ["C", "16b", 0.089, 0.4058, 0.921], ["C", "16b", 0.099, 0.1635, 0.752], ["C", "16b", 0.116, 0.3069, 0.943], ["Sb", "8a", 0, 0, 0.851], ["H", "8a", 0, 0, 0.2637], ["H", "16b", 0.0019, 0.0848, 0.0135], ["H", "16b", 0.0063, 0.3731, 0.3644], ["H", "16b", 0.0107, 0.0821, 0.1809], ["H", "16b", 0.0222, 0.3474, 0.8282], ["H", "16b", 0.0492, 0.4374, 0.8849], ["H", "16b", 0.0873, 0.2033, 0.774], ["H", "16b", 0.1036, 0.268, 0.9199], ["Br", "16b", 0.019, 0.2031, 0.1025]]}}, "measured": ["Measured at an unlisted temperature: a = 10.282 Å, b = 24.179 Å and c = 14.234 Å (Begley and Sowerby, Acta Crystallographica C, 1993; COD 2001567). The relaxed volume is 5.0% smaller. In the measured cell, the relaxed fractional coordinates put every atom but H within 0.30 Å of its measured place, and every H within 0.51 Å. A measured place of H is often rough, above all where it was found with X-rays, which hardly see H and put it too near the atom that it is bonded to. One C atom's 2 nearest C in the measured crystal lie at a mean of 1.35 Å, and in the relaxed one the same atoms lie at a mean of 1.39 Å. Either the calculation or the measurement may be at fault, since published coordinates are often much less sure than the cell."], "notes_on_the_results": {"notes": ["DFT reaches this structure both by itself and after a learned potential has taken the relaxation's first steps. No distortion of lower symmetry was looked for, except any that an order of spins or orbitals brings, so the crystal may be unstable against one.", "Its volume ends 5% smaller than in the measured structure from which it began. The calculation leaves out thermal and zero-point expansion.", "The strongest bonds, judged by their lengths, form separate C₁₈SbH₁₅Br₂ groups, and the shortest contact between those is H–H at 2.14 Å. Between atoms other than H it is C–C at 3.44 Å.", "The formation energy is relative to graphite, rhombohedral Sb, H₂ molecules and solid Br₂.", "No moments survive from a start with parallel spins.", "The band gap is direct, at Γ."]}, "run_times": {"relaxation_and_ground_state": ["The learned potential PET-MAD, first guess at the structure, which DFT may not use (72 atoms): 34 s on 4 vCPUs (Intel Xeon).", "r²SCAN+rVV10 single point, 3 runs (72 atoms): from 19 s (12 k-points) to 33 s (15 k-points, spin-polarised) on 16 vCPUs (Intel Xeon), summing to 73 s.", "r²SCAN+rVV10 relaxation, 4 runs (72 atoms): from 18 s (15 k-points, 2 steps) to 46 s (15 k-points, 11 steps) on 16 vCPUs (Intel Xeon), summing to 2.4 min.", "r²SCAN+rVV10 single point with band energies, 2 runs (72 atoms, 15 k-points): 28 s (bands at 4 k-points) and 72 s (bands at 40 k-points) on 16 vCPUs (Intel Xeon).", "r²SCAN+rVV10+SOC single point with band energies (72 atoms, 12 k-points, bands at 10 k-points): 27 s on 16 vCPUs (AMD EPYC).", "Together these used 95 vCPU-minutes."]}}